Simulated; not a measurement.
{"formula": "Mg17RhZn11", "space_group": "Cm", "property": "relaxed structure and formation energy", "method": {"name": "r²SCAN", "program": "dft", "known_error": "On alloys and other crystals with few anions or none in our tests, it missed measured formation enthalpies by 0.05 eV per atom and volumes by 1.5% on average. Its competing phases and elements may have used any of our builds. Put on one zero, their energies agreed within 0.13 meV per atom in nine of ten, but about one magnetic run in fifty ended in another state."}, "notes": ["The hull is built from a list of measured and predicted phases of these elements, in the same method. Most of those were relaxed by a learned potential and then loosely by DFT, which in a few left the potential's cell as it was.", "In our tests the cohesive energies of 22 transition metals missed by 0.4 eV per atom on average, and a compound carries its elements' errors in proportion.", "The states at the Fermi level are averaged over about 0.1 eV.", "A label such as Mg1 counts that element's sites, in the structure's order.", "The formation energy is relative to hcp Mg, fcc Rh and hcp Zn.", "Our list of phases has no other structure of this formula, so none was compared."], "caution": "Some of these results are doubtful; see the notes after them.", "structure": {"cell": {"a": 10.133, "b": 14.35, "c": 8.742, "beta": 124.97}, "sites": [["Mg", "2a", 0, 0, 0], ["Mg", "2a", -0.0074, 0, 0.3724], ["Mg", "2a", 0.3219, 0, 0.0669], ["Mg", "2a", 0.3355, 0, 0.7233], ["Mg", "2a", 0.7271, 0, 0.4251], ["Mg", "4b", 0.0041, 0.3338, 0.7219], ["Mg", "4b", 0.124, 0.1994, 0.0334], ["Mg", "4b", 0.2835, 0.362, 0.7149], ["Mg", "4b", 0.319, 0.2999, 0.4058], ["Mg", "4b", 0.3675, 0.3476, 0.1008], ["Mg", "4b", 0.4879, 0.1622, 0.309], ["Rh", "2a", 0.6871, 0, 0.8917], ["Zn", "2a", 0.5164, 0, 0.5373], ["Zn", "4b", 0.0958, 0.4083, 0.077], ["Zn", "4b", 0.0548, 0.0899, 0.7156], ["Zn", "4b", 0.1508, 0.1817, 0.5309], ["Zn", "4b", 0.2395, 0.0924, 0.3488], ["Zn", "4b", 0.3284, 0.1837, 0.9011]], "relaxed_in": "r²SCAN", "before_relaxation": {"source": "a calculated one from the Alexandria database", "space_group": "Cm", "cell": {"a": 10.211, "b": 14.079, "c": 8.776, "beta": 120.56}, "sites": [["Mg", "2a", 0, 0, 0], ["Mg", "2a", 0.0137, 0, 0.4093], ["Mg", "2a", 0.3174, 0, 0.0739], ["Mg", "2a", 0.331, 0, 0.714], ["Mg", "2a", 0.6961, 0, 0.3657], ["Mg", "4b", 0.0027, 0.324, 0.7128], ["Mg", "4b", 0.1092, 0.2038, 0.0423], ["Mg", "4b", 0.2755, 0.3773, 0.7023], ["Mg", "4b", 0.3203, 0.3051, 0.406], ["Mg", "4b", 0.3335, 0.3646, 0.084], ["Mg", "4b", 0.4818, 0.1728, 0.2903], ["Rh", "2a", 0.6531, 0, 0.8477], ["Zn", "2a", 0.4992, 0, 0.5088], ["Zn", "4b", 0.0574, 0.4062, 0.0406], ["Zn", "4b", 0.0602, 0.0938, 0.7311], ["Zn", "4b", 0.1555, 0.1887, 0.5438], ["Zn", "4b", 0.2364, 0.0946, 0.3472], ["Zn", "4b", 0.3136, 0.1935, 0.8981]]}}, "values": {"formation_energy_eV_per_atom": -0.122, "energy_above_hull_meV_per_atom": 29, "cohesive_energy_eV_per_atom": 1.87, "band_gap_eV": 0.0, "states_at_fermi_level_per_eV_per_atom": 0.28, "unenhanced_sommerfeld_coefficient_mJ_per_K2_per_mol_of_atoms": 0.66, "density_g_per_cm3": 3.94, "volume_Å3_per_atom": 17.96, "magnetic_order": "none", "dimensions_of_bonding": 3, "is_polar": true, "nearest_neighbours_Å": {"Rh–Zn": 2.54, "Zn–Zn": 2.57, "Mg–Rh": 2.74, "Mg–Zn": 2.76, "Mg–Mg": 2.9}, "neighbours": {"Mg1": "1 Rh at 2.74 Å, 4 Zn (2 at 2.91 and 2 at 3.12 Å) and 8 Mg at 2.95 to 3.30 Å", "Mg2": "7 Mg at 2.93 to 3.47 Å and 6 Zn (2 at 2.94, 2 at 2.96 and 2 at 2.98 Å)", "Mg3": "7 Mg at 2.94 to 3.45 Å and 9 Zn at 2.98 to 3.39 Å", "Mg4": "4 Mg (2 at 2.94, 1 at 3.04 and 1 at 3.08 Å), 1 Rh at 2.97 Å and 11 Zn at 2.98 to 3.13 Å", "Mg5, Mg9 and Mg11": "5 Zn at 2.80 to 3.08 Å and 8 Mg (7 at 2.94 to 3.08 and 1 at 3.45 to 3.52 Å)", "Mg6": "1 Rh at 2.86 Å, 8 Zn (5 at 2.89 to 2.99 and 3 at 3.46 to 3.55 Å) and 7 Mg at 2.90 to 3.57 Å", "Mg7": "5 Zn at 2.76 to 3.06 Å and 8 Mg at 2.97 to 3.41 Å", "Mg8": "4 Zn at 2.83 to 2.97 Å, 7 Mg at 2.90 to 3.08 Å and 1 Rh at 3.00 Å", "Mg10": "1 Rh at 2.76 Å, 4 Zn (2 at 2.78 to 2.82 and 2 at 3.19 to 3.21 Å) and 8 Mg at 2.93 to 3.25 Å", "Rh": "3 Zn (1 at 2.54 and 2 at 2.63 Å) and 8 Mg at 2.74 to 3.00 Å", "Zn1": "1 Rh at 2.54 Å, 2 Zn at 2.65 Å and 9 Mg at 2.81 to 3.39 Å [distorted icosahedron]", "Zn2": "2 Zn at 2.58 and 2.63 Å, 1 Rh at 2.63 Å and 8 Mg at 2.78 to 3.06 Å", "Zn3 and Zn4": "3 Zn at 2.57 to 2.66 Å and 8 Mg at 2.80 to 3.19 Å", "Zn5": "3 Zn (1 at 2.57 and 2 at 2.65 Å) and 9 Mg at 2.76 to 3.30 Å [distorted icosahedron]", "Zn6": "3 Zn (1 at 2.58, 1 at 2.64 and 1 at 2.65 Å) and 9 Mg (8 at 2.82 to 3.08 and 1 at 3.46 Å) [distorted icosahedron]"}, "lowest_mixture_of_other_formulas": [{"formula": "MgZn2", "space_group": "P6_3/mmc", "share_of_atoms": 0.569, "formation_energy_eV_per_atom": -0.165, "structure_is_from": "the Materials Project"}, {"formula": "Mg44Rh7", "space_group": "F-43m", "share_of_atoms": 0.251, "formation_energy_eV_per_atom": -0.228, "structure_is_from": "the Materials Project"}, {"formula": "Mg", "share_of_atoms": 0.18}], "energy_above_that_mixture_meV_per_atom": 29}, "notes_on_the_results": {"notes": ["DFT reaches this structure both by itself and after a learned potential has taken the relaxation's first steps. No distortion of lower symmetry was looked for, except any that an order of spins or orbitals brings, so the crystal may be unstable against one.", "The crystal's relaxation moved far from the starting structure.", "No lower state came from starting with parallel spins."]}, "run_times": {"relaxation_and_ground_state": ["The learned potential PET-MAD, first guess at the structure, which DFT may not use (29 atoms): 15 s on 4 vCPUs (Intel Xeon).", "r²SCAN single point, 6 runs (29 atoms): from 7 s (4×4×4 k-mesh, light settings) to 51 s (192 k-points) on 16 vCPUs, summing to 2.8 min.", "r²SCAN relaxation, 5 runs (29 atoms): from 20 s (72 k-points, 4 steps) to 2.2 min (192 k-points, 4 steps) on 16 vCPUs, summing to 4.8 min.", "r²SCAN single point with band energies (29 atoms, 96 k-points, bands at 145 k-points): 95 s on 16 vCPUs (Intel Xeon).", "Together these used 2.5 vCPU-hours."]}}